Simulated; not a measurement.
{"material": "amorphous As₃₉Ge₂₄Se₃₇", "family": "selector and phase-change alloys", "design": {"base": "Ge", "second": "Se", "second_percent": 37, "third": "As", "third_percent": 39, "fourth": null, "fourth_percent": 0}, "nominal_atomic_percent": {"As": 39.0, "Ge": 24.0, "Se": 37.0}, "method": "One cell of this glass, which learned potentials quenched from the melt and DFT then relaxed. One cell's values scatter about the glass's. The melts were cooled under a load, which was chosen to bring six trial glasses near their measured densities. So fast a quench leaves more disorder than a real glass has, and the composition may really crystallise or unmix. VASP then calculated the cells in r²SCAN+rVV10 at one k-point, without spin. A cell counts as relaxed if no force is over 0.15 eV/Å. A learned potential proposes how the ions follow a strain or a field, and directions in which it slides are pinned. That can leave one cell's modulus a fifth too high. The moduli are Voigt's averages, an upper bound. Neighbours are counted within 0.4 Å of the sum of their covalent radii but not across four-membered rings, and their means are over the atoms. The mean bond length averages each kind of bond's median. The formation energy is from the elements' crystals and molecules, whose runs had their own cutoff and k-meshes, with no correction. The electrons' responses are plain r²SCAN's. The spectrum is of independent electrons on a finer mesh, with the empty bands raised by HSE06's shift. Tauc's line is fitted where α is 100,000 to 400,000 per cm. The index is at 1550 nm, from that spectrum alone. The index leaves out the defects' absorption, below the Tauc gap or under 0.25 eV in r²SCAN. A nearly gapless cell's index can be a fifth from the others'.", "check_against_measurements": {"summary": "Against measurements on chalcogenide films and glasses, this method's mean error, and its root-mean-square error in a change, were: density 3% low and 4% (32 cases, and 1 with no value); Young's modulus 14% low and 20% (32 cases); index 7% high and 11% (18 cases); dielectric constant κ 4% high and 24% (8 cases, and 2 with no value); Tauc gap 22% low and 29% (27 cases). Over amorphous materials of all sorts, they were 1% high and 2% for 50 bond lengths, and 1% high and 13% for 53 coordination numbers. Between like materials the Tauc gap did no better than predicting no change. There were too few cases to judge dielectric constant κ. No formation energy or thermal conductivity was compared.", "properties": {"density": {"bar": "met", "least_change_taken_as_resolved": "10%"}, "Young's modulus": {"bar": "missed, with an error in a change of 20%, against a bar of 13% and 44% for predicting no change", "least_change_taken_as_resolved": "22%"}, "refractive index": {"bar": "missed, with an error in a change of 11%, against a bar of 3.5% and 22% for predicting no change", "least_change_taken_as_resolved": "13%"}, "mean bond length": {"bar": "missed, with an error in a change of 2.7% among films, against a bar of 2% and 22% for predicting no change", "least_change_taken_as_resolved": "4%"}, "mean coordination number": {"bar": "missed, with an error in a change of 13% (15% among films), against a bar of 10% and 69% for predicting no change", "least_change_taken_as_resolved": "17%"}}, "failed": {"Tauc gap, between like materials": "an error in a change of 29%, against a bar of 9% and 24% for predicting no change"}}, "atoms_in_the_cell": {"As": 38, "Ge": 24, "Se": 36}, "density_g_per_cm3": 4.571, "youngs_modulus_gpa": 22.331, "mean_coordination": 2.918, "mean_bond_length_angstrom": 2.453, "formation_energy_ev_per_atom": -0.022, "bulk_modulus_gpa": 16.607, "shear_modulus_gpa": 8.751, "failures": [], "structure_from_the_learned_potential": {"cubic_cell_side_angstrom": 13.905, "positions_angstrom": {"As": [[2.673, 11.495, 5.36], [13.695, 13.254, 5.634], [12.942, 5.153, 2.366], [10.168, 7.93, 12.235], [7.311, 11.462, 9.884], [6.377, 8.49, 3.394], [1.812, 11.175, 11.622], [11.128, 6.36, 3.529], [5.334, 5.275, 2.247], [11.455, 3.938, 5.804], [11.719, 0.28, 6.692], [10.119, 10.343, 11.639], [5.889, 8.967, 6.937], [8.942, 5.4, 2.928], [5.068, 12.397, 10.258], [13.52, 4.011, 4.457], [2.069, 10.193, 13.89], [9.274, 9.532, 1.718], [6.056, 0.718, 10.769], [12.052, 3.015, 1.529], [11.524, 6.309, 7.912], [4.915, 11.286, 6.444], [10.943, 2.427, 9.272], [1.269, 5.659, 5.579], [2.22, 12.427, 1.089], [13.062, 1.738, 3.46], [10.919, 1.759, 4.673], [1.265, 9.835, 6.519], [8.312, 8.043, 13.856], [0.98, 2.856, 7.999], [8.294, 13.072, 12.958], [8.574, 4.959, 10.783], [6.071, 0.318, 13.193], [7.575, 9.732, 5.145], [9.574, 8.36, 5.063], [7.722, 10.755, 12.219], [10.388, 11.305, 0.514], [8.338, 13.681, 10.5]], "Ge": [[2.839, 10.027, 8.468], [13.582, 13.373, 13.208], [7.324, 2.4, 13.621], [11.418, 10.13, 5.974], [6.672, 12.039, 4.805], [4.412, 4.632, 11.016], [9.88, 3.123, 2.673], [9.904, 9.578, 9.25], [9.262, 6.972, 7.089], [1.549, 0.795, 6.652], [12.67, 2.46, 10.959], [10.858, 4.816, 9.82], [1.517, 4.507, 12.794], [3.425, 2.923, 4.092], [4.946, 13.306, 7.972], [3.443, 7.828, 10.713], [5.721, 4.341, 13.899], [12.516, 2.442, 7.452], [2.829, 5.488, 2.058], [7.525, 4.037, 8.695], [6.058, 1.404, 6.638], [11.948, 11.279, 2.35], [4.927, 10.312, 2.408], [11.306, 8.149, 1.887]], "Se": [[12.133, 7.769, 13.583], [8.92, 2.775, 11.845], [1.94, 0.135, 13.129], [8.201, 7.885, 9.013], [0.901, 1.736, 10.161], [7.808, 0.021, 5.489], [5.97, 12.422, 2.589], [13.143, 9.313, 2.884], [8.046, 1.816, 8.057], [7.853, 5.147, 6.57], [2.207, 6.544, 0.078], [4.91, 7.71, 5.132], [5.616, 3.102, 3.21], [9.776, 11.21, 7.548], [5.109, 4.016, 8.868], [3.837, 3.114, 12.811], [10.8, 11.966, 4.296], [13.366, 11.279, 12.171], [8.858, 5.694, 0.541], [11.838, 0.915, 12.636], [2.694, 10.256, 3.3], [1.762, 6.929, 3.662], [1.956, 3.275, 2.247], [1.283, 9.166, 10.347], [3.655, 7.687, 8.224], [12.499, 4.76, 11.632], [13.711, 13.006, 1.752], [5.769, 6.112, 12.275], [3.278, 4.429, 5.909], [12.021, 8.406, 8.895], [2.234, 5.51, 10.55], [13.679, 11.546, 7.353], [4.513, 10.162, 0.048], [2.586, 13.368, 8.338], [8.418, 1.568, 1.646], [3.094, 0.715, 4.767]]}}, "structure_relaxed_by_dft": {"cubic_cell_side_angstrom": 13.925, "positions_angstrom": {"As": [[2.576, 11.417, 5.321], [13.704, 13.225, 5.694], [12.952, 5.248, 2.451], [10.119, 8.026, 12.264], [7.37, 11.571, 9.885], [6.408, 8.48, 3.267], [1.875, 11.184, 11.581], [11.019, 6.424, 3.578], [5.285, 5.22, 2.351], [11.401, 4.016, 5.895], [11.782, 0.238, 6.785], [10.168, 10.442, 11.679], [6.049, 8.988, 6.761], [8.861, 5.464, 2.869], [5.161, 12.538, 10.261], [13.439, 4.01, 4.504], [1.985, 10.18, 13.857], [9.239, 9.614, 1.8], [6.186, 0.846, 10.779], [12.081, 3.094, 1.583], [11.63, 6.333, 7.949], [4.847, 11.236, 6.445], [10.999, 2.408, 9.317], [1.306, 5.483, 5.717], [2.234, 12.401, 1.068], [12.838, 1.747, 3.615], [10.65, 1.87, 4.844], [1.13, 9.798, 6.497], [8.256, 8.201, 13.894], [0.983, 2.871, 8.026], [8.39, 13.198, 12.973], [8.625, 5.037, 10.776], [6.141, 0.344, 13.204], [7.614, 9.802, 4.974], [9.643, 8.317, 5.023], [7.777, 10.882, 12.222], [10.321, 11.429, 0.621], [8.466, 13.784, 10.492]], "Ge": [[2.823, 9.93, 8.347], [13.677, 13.441, 13.145], [7.377, 2.432, 13.731], [11.509, 10.051, 5.976], [6.489, 12.075, 4.762], [4.454, 4.685, 11.065], [9.916, 3.235, 2.759], [9.89, 9.585, 9.295], [9.359, 6.938, 7.082], [1.55, 0.75, 6.707], [12.728, 2.486, 10.99], [10.913, 4.819, 9.808], [1.598, 4.472, 12.857], [3.441, 2.747, 4.072], [4.909, 13.325, 7.934], [3.54, 7.81, 10.509], [5.786, 4.375, 0.052], [12.55, 2.415, 7.47], [2.773, 5.375, 2.15], [7.56, 4.076, 8.707], [5.997, 1.414, 6.641], [11.994, 11.271, 2.35], [4.885, 10.269, 2.337], [11.259, 8.19, 1.879]], "Se": [[12.097, 7.84, 13.604], [8.873, 2.817, 11.84], [2.032, 0.144, 13.136], [8.238, 7.843, 8.978], [0.964, 1.805, 10.227], [7.679, 0.01, 5.444], [5.863, 12.425, 2.515], [13.164, 9.256, 2.879], [7.995, 1.818, 8.116], [7.986, 5.056, 6.54], [2.259, 6.497, 0.163], [5.002, 7.656, 5.069], [5.625, 2.988, 3.188], [9.722, 11.09, 7.47], [5.148, 4.245, 8.873], [3.952, 3.086, 12.803], [10.949, 11.966, 4.341], [13.42, 11.472, 11.878], [8.813, 5.816, 0.496], [11.903, 0.978, 12.721], [2.651, 10.173, 3.259], [1.695, 6.803, 3.792], [1.898, 3.153, 2.294], [1.346, 9.134, 10.338], [3.534, 7.565, 8.042], [12.488, 4.777, 11.683], [13.783, 13.019, 1.671], [5.796, 6.157, 12.356], [3.353, 4.28, 5.878], [12.028, 8.389, 9.116], [2.249, 5.528, 10.608], [13.664, 11.555, 7.441], [4.427, 10.119, 13.892], [2.58, 13.401, 8.438], [8.551, 1.589, 1.681], [3.161, 0.552, 4.808]]}}, "run_times": ["melt and quench on a learned NEP in LAMMPS, and an anneal on PET-MAD-S 1.6, 6 runs (97 to 102 atoms): 843 to 1,295 s each on 4 vCPUs (AMD EPYC, Intel Xeon).", "r²SCAN+rVV10 relaxation in VASP, 6 runs (97 to 102 atoms): 430 to 1,027 s each on 16 vCPUs (AMD EPYC, Intel Xeon).", "r²SCAN response to a field in VASP, 3 runs (97 to 98 atoms): 1,276 to 2,169 s each on 16 vCPUs (AMD EPYC, Intel Xeon).", "r²SCAN+rVV10 force constants in VASP, 3 runs (97 to 98 atoms): 602 to 749 s each on 16 vCPUs (AMD EPYC).", "r²SCAN+rVV10 elastic constants in VASP, 6 runs (97 to 102 atoms): 624 to 915 s each on 16 vCPUs (AMD EPYC, Intel Xeon).", "HSE06 levels in VASP, 4 runs (97 to 102 atoms): 124 to 239 s each on 16 vCPUs (AMD EPYC).", "r²SCAN optical spectrum in VASP, 4 runs (97 to 102 atoms): 379 to 836 s each on 16 vCPUs (AMD EPYC).", "r²SCAN response to a field in VASP, with no result: 61 s on 16 vCPUs (Intel Xeon)."]}